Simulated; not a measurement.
{"formula": "Mg2ScTaO6", "space_group": "R3", "property": "Bader charges", "method": {"name": "r²SCAN, with Bader's analysis of the density", "program": "our DFT code", "known_error": "In our tests on over 100 crystals, our DFT code's and VASP's mean charges of an element differed by 0.01 e in the median, and by about 0.3 e at most, in perchlorates, where our DFT code's match a calculation with all the electrons."}, "notes": ["A Bader charge is not an oxidation state: in a salt it's usually smaller, and in an alloy it also counts how the atoms share the space.", "Our own script averages the atoms' charges, and gives any maximum of the density on a bond between two like atoms of a non-metal or metalloid to those atoms.", "The values leave out spin–orbit coupling.", "The remaining notes are on the crystal's structure and ground state.", "In a wide-gap oxide of Ti, V, Nb, Ta, Mo or W, the gap in r²SCAN is typically 0 to 15% below the measured edge of absorption, by our tests.", "With spin–orbit coupling a gap in r²SCAN is usually too narrow, so it needn't be nearer the real one than the gap without."], "structure": {"cell": {"a": 5.201, "c": 14.052}, "sites": [["Mg", "3a", 0, 0, 0], ["Mg", "3a", 0, 0, 0.499], ["Sc", "3a", 0, 0, 0.7123], ["Ta", "3a", 0, 0, 0.2074], ["O", "9b", 0.0327, 0.3444, 0.2715], ["O", "9b", 0.0408, 0.6709, 0.7756]], "relaxed_in": "r²SCAN", "starting_structure": "a calculated one from the Alexandria database"}, "values": {"mean_charges_e": {"Mg": 1.76, "Sc": 2.11, "Ta": 3.01, "O": -1.44}, "mean_basin_volumes_Å3": {"Mg": 4.7, "Sc": 8.4, "Ta": 9.0, "O": 13.8}}, "ground_state": {"method": "r²SCAN", "program": "our DFT code", "energy_above_hull_meV_per_atom": 15, "magnetic_order": "none"}, "run_times": {"this_property": ["Our DFT code, r²SCAN single point with Bader charges (10 atoms, 7×7×7 k-mesh): 21 s on 4 vCPUs (AMD EPYC)."]}}